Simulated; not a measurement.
{"material": "amorphous SiO₂/largely crystalline HfO₂ with an oxide layer of 75% Pm and 25% Sn", "family": "dipole layers between amorphous silica and largely crystalline hafnia", "design": {"dopant": "Sn", "codopant": "Pm", "share": 75}, "added_cations_1e14_per_cm2": {"Pm": 5.44, "Sn": 1.81}, "method": "Learned potentials made this structure. NEP89 quenched the two films, and PET-MAD relaxed them, and then, with every mass set to 25 u, melted the middle of the stack at 5000 K, held it at 3200 K for 4.5 ps, cooled it to 1400 K in 9 ps and then to 100 K, and relaxed it. r²SCAN in our DFT code at 500 eV (PAW, Γ point, dipole correction) then relaxed it for up to 12 steps, towards 0.12 eV/Å. Atoms tagged 0 stayed where the potentials put them, and those tagged 2 moved as one body. The undoped stacks' and crystalline oxides' values were calculated beforehand in our DFT code, with the same PAW files. A threshold shift is the vacuum step of a blank, which is the same stack with a layer of HfO₂, less this stack's. The learned potential is poor for open 4f shells, so it melted La in place of Pm, and only the DFT relaxation tells the two apart. There Pm is trivalent, with its 4f electrons held in the core, so their levels are left out of the gap.", "check_against_measurements": "This method missed its check: for six elements, differences between mean shifts were 0.32 V off, where 0.25 was allowed and predicting no change gives 0.44. That supports a large change's direction, and not its size. The other quantities are unchecked. No measured shift was compared for Pm. No measured shift was compared for Sn.", "limits": "There is no silicon channel, gate metal or fixed charge, and the layer was put at the interface by hand. The potentials have no explicit long-range electrostatics. PET-MAD's energies favour large dipoles more than r²SCAN's do, so it probably exaggerates differences between layers. The slab's free faces can set its gap. The melt's height is fixed by an assumed volume for each oxide, which the added thickness mostly repeats.", "note": "This is one small glass. Its step scatters from glass to glass by 0.6 to 1.2 V, depending on the layer, so only the mean of many is a prediction. A state's shares are as our DFT code divides it among the atoms, and another division would give other shares.", "caution": "Some of these results are doubtful; see the notes after them.", "zero_of_the_shifts": "The blank only adds HfO₂ to HfO₂, which should shift nothing, yet its vacuum step lies 0.26 ± 0.05 V from that of the stack with no layer, for an unknown cause. So the zero of these shifts is unsure by about that much, and those from the blank were mostly more negative than the measured ones.", "threshold_shift_of_all_cells_V": {"mean": -0.425, "standard_error": 0.08, "cells": 123, "mean_from_the_stack_with_no_layer": -0.168}, "r2SCAN": {"vacuum_step_hafnia_less_silica_eV": -0.535, "slab_gap_eV": 3.714, "highest_filled_state_shares": {"Si": 0.0, "O": 0.96, "Hf": 0.03, "Pm": 0.01, "Sn": 0.0}, "lowest_empty_state_shares": {"Si": 0.08, "O": 0.59, "Hf": 0.03, "Pm": 0.02, "Sn": 0.28}, "threshold_shift_V": -0.861, "largest_force_left_eV_per_angstrom": 0.679, "dopants": {"Pm": {"effective_coordination_number": 5.97, "oxygen_bond_angstrom": 2.374, "share_of_its_oxygens_on_Si": 0.38, "share_of_its_oxygens_on_Hf": 0.66}, "Sn": {"effective_coordination_number": 4.97, "oxygen_bond_angstrom": 2.03, "share_of_its_oxygens_on_Si": 0.67, "share_of_its_oxygens_on_Hf": 0.33}}, "Si_O_Si_bridges": 42, "oxygens_on_one_Si": 12, "O_O_bonds": 0}, "structure_from_the_learned_potentials": {"cell_angstrom": [10.5, 10.5, 29.0], "elements": "Si O O Si O O O O O O O O O O Si O O O O Si O Si O Si O O O Si O O Si O Si Si O O O O O Si O O Si Si Si Si Si O O O O O O Si Si O O O Si Si Si Si O O O O O O Si Si O O O O Hf O O Hf Hf O O Hf O O O O O Hf Hf O O Hf Hf O O Hf O O O O O Hf O O O Hf Hf Hf O O Hf O O O Hf O O O O O O O O Hf O Hf Hf Hf Hf O O O O O O O O Hf Hf Hf Hf O O O O Pm O O O O Pm O O O Sn Pm Pm O Sn O Pm O Pm O O", "tags": "100111110011010010000000101011011001100100010100000110010011110011111001221221222221111112221121211121212221121212221122112211212111221212221111111111111111111111111", "positions_angstrom": [[5.988, 5.918, 9.593], [6.033, 1.217, 6.19], [3.886, 8.082, 8.506], [3.862, 5.152, 11.676], [1.17, 10.296, 11.265], [0.744, 4.843, 12.386], [10.23, 0.784, 9.412], [6.938, 4.798, 10.307], [4.447, 2.524, 7.917], [1.002, 2.716, 5.154], [3.308, 0.09, 14.573], [7.487, 2.124, 10.922], [8.086, 0.843, 7.876], [1.56, 8.063, 9.698], [3.244, 1.565, 8.447], [6.092, 9.52, 7.723], [3.047, 8.578, 11.891], [9.304, 9.105, 7.925], [6.905, 5.936, 5.919], [1.547, 9.244, 5.757], [5.449, 5.414, 8.169], [9.769, 4.477, 8.386], [0.288, 3.91, 7.286], [2.596, 6.413, 5.88], [6.552, 2.639, 13.401], [10.462, 9.365, 5.478], [8.12, 9.672, 10.093], [6.982, 0.121, 6.893], [7.168, 0.212, 13.019], [2.656, 4.58, 10.73], [2.14, 1.703, 5.768], [8.77, 4.132, 11.938], [6.908, 8.632, 10.45], [4.805, 9.402, 8.694], [7.857, 9.764, 5.824], [8.837, 3.42, 9.18], [4.619, 1.268, 12.162], [8.753, 5.523, 7.696], [1.642, 5.239, 5.282], [2.808, 1.612, 14.822], [5.622, 3.816, 6.018], [9.032, 7.354, 5.862], [8.516, 5.862, 6.132], [7.541, 1.668, 12.466], [4.952, 2.414, 6.366], [0.986, 1.134, 10.404], [9.152, 8.893, 6.29], [4.192, 6.049, 5.861], [2.104, 0.169, 5.216], [2.278, 7.878, 5.175], [9.487, 4.816, 5.271], [2.431, 1.66, 9.834], [0.46, 7.797, 12.046], [5.515, 5.344, 6.533], [2.284, 7.912, 8.258], [5.475, 9.452, 10.179], [2.138, 6.531, 7.435], [2.01, 1.713, 7.404], [8.968, 10.381, 8.886], [1.591, 8.651, 11.267], [1.077, 4.301, 10.875], [8.051, 3.634, 10.581], [3.814, 0.082, 8.284], [1.738, 9.137, 7.361], [0.274, 4.939, 9.632], [3.591, 5.84, 13.083], [6.824, 7.305, 9.462], [1.392, 2.12, 14.162], [4.927, 2.574, 12.97], [0.465, 4.179, 5.696], [3.65, 2.209, 5.419], [6.886, 5.332, 15.2], [7.128, 10.093, 23.78], [1.88, 3.082, 23.797], [4.672, 6.606, 18.018], [1.88, 10.087, 23.785], [4.323, 6.579, 23.846], [7.162, 8.185, 19.65], [5.752, 3.082, 22.306], [9.567, 3.086, 23.843], [7.127, 3.09, 23.774], [0.507, 10.088, 22.314], [9.569, 6.589, 23.837], [8.713, 6.981, 13.814], [3.917, 5.396, 16.441], [9.007, 9.9, 15.61], [3.072, 3.187, 19.173], [8.456, 4.55, 15.977], [9.774, 2.942, 18.803], [1.88, 6.589, 23.796], [4.323, 3.077, 23.841], [0.509, 3.089, 22.322], [1.948, 4.825, 19.717], [0.786, 10.074, 20.185], [9.892, 4.837, 22.028], [9.923, 6.678, 18.443], [1.916, 8.335, 21.834], [2.97, 1.731, 16.449], [5.883, 6.607, 20.146], [3.138, 6.54, 19.313], [7.164, 8.337, 21.829], [3.529, 6.715, 14.998], [9.89, 8.338, 22.022], [8.424, 6.418, 19.759], [1.919, 4.84, 21.841], [8.422, 8.338, 23.411], [3.172, 1.33, 23.419], [6.977, 1.439, 19.618], [8.235, 2.526, 15.865], [7.166, 4.845, 21.825], [1.98, 8.435, 19.702], [4.323, 10.08, 23.844], [3.08, 10.123, 19.09], [9.569, 10.088, 23.837], [8.419, 1.337, 23.408], [7.163, 1.338, 21.822], [6.072, 8.079, 17.902], [8.416, 3.11, 20.205], [9.891, 1.34, 22.024], [4.636, 1.33, 22.022], [5.897, 3.121, 20.184], [1.566, 6.923, 14.787], [4.641, 4.834, 22.031], [3.172, 8.329, 23.419], [8.671, 1.19, 18.528], [7.168, 4.751, 19.692], [8.419, 4.837, 23.411], [7.809, 0.79, 14.998], [5.753, 10.083, 22.311], [0.797, 1.6, 18.22], [0.485, 4.809, 18.36], [8.724, 8.545, 18.414], [1.916, 1.342, 21.834], [4.639, 8.331, 22.028], [9.987, 4.594, 14.612], [7.129, 6.588, 23.79], [3.707, 7.914, 16.7], [0.51, 6.588, 22.319], [5.758, 6.584, 22.316], [3.175, 4.83, 23.424], [2.1, 1.372, 19.66], [0.745, 3.082, 20.277], [6.361, 10.038, 20.136], [4.801, 6.09, 10.704], [5.329, 7.554, 14.393], [7.487, 7.967, 15.778], [0.871, 8.124, 18.102], [5.88, 4.997, 18.118], [9.129, 6.439, 16.627], [8.429, 4.267, 18.0], [4.372, 10.135, 16.902], [0.749, 6.641, 20.225], [0.645, 2.643, 11.188], [5.727, 1.376, 18.034], [0.109, 6.55, 13.568], [4.82, 9.572, 12.873], [6.785, 5.972, 12.977], [9.02, 1.722, 13.239], [10.391, 3.162, 13.301], [6.791, 8.106, 11.945], [10.22, 10.14, 17.573], [4.861, 3.922, 12.057], [4.639, 3.229, 17.19], [4.028, 2.7, 14.339], [6.279, 10.201, 15.565]]}, "structure_after_r2SCAN": {"cell_angstrom": [10.5, 10.5, 29.0], "elements": "Si O O Si O O O O O O O O O O Si O O O O Si O Si O Si O O O Si O O Si O Si Si O O O O O Si O O Si Si Si Si Si O O O O O O Si Si O O O Si Si Si Si O O O O O O Si Si O O O O Hf O O Hf Hf O O Hf O O O O O Hf Hf O O Hf Hf O O Hf O O O O O Hf O O O Hf Hf Hf O O Hf O O O Hf O O O O O O O O Hf O Hf Hf Hf Hf O O O O O O O O Hf Hf Hf Hf O O O O Pm O O O O Pm O O O Sn Pm Pm O Sn O Pm O Pm O O", "tags": "100111110011010010000000101011011001100100010100000110010011110011111001221221222221111112221121211121212221121212221122112211212111221212221111111111111111111111111", "positions_angstrom": [[5.992, 5.925, 9.585], [6.033, 1.217, 6.19], [3.886, 8.082, 8.506], [3.776, 5.107, 11.568], [1.164, 10.275, 11.241], [0.745, 4.845, 12.279], [10.223, 0.757, 9.392], [6.937, 4.821, 10.312], [4.447, 2.524, 7.917], [1.002, 2.716, 5.154], [3.204, 0.065, 14.352], [7.36, 2.15, 10.901], [8.086, 0.843, 7.876], [1.591, 8.053, 9.706], [3.244, 1.565, 8.447], [6.092, 9.52, 7.723], [2.885, 8.482, 12.058], [9.304, 9.105, 7.925], [6.905, 5.936, 5.919], [1.547, 9.244, 5.757], [5.449, 5.414, 8.169], [9.769, 4.477, 8.386], [0.288, 3.91, 7.286], [2.596, 6.413, 5.88], [6.424, 2.559, 13.433], [10.462, 9.365, 5.478], [8.086, 9.684, 10.092], [6.982, 0.121, 6.893], [7.02, 0.194, 12.969], [2.645, 4.463, 10.602], [2.14, 1.703, 5.768], [8.838, 4.049, 11.841], [6.86, 8.674, 10.474], [4.805, 9.402, 8.694], [7.857, 9.764, 5.824], [8.808, 3.407, 9.137], [4.492, 1.33, 12.059], [8.753, 5.523, 7.696], [1.642, 5.239, 5.282], [2.608, 1.549, 14.607], [5.622, 3.816, 6.018], [9.032, 7.354, 5.862], [8.516, 5.862, 6.132], [7.422, 1.63, 12.428], [4.952, 2.414, 6.366], [0.982, 1.107, 10.378], [9.152, 8.893, 6.29], [4.192, 6.049, 5.861], [2.104, 0.169, 5.216], [2.278, 7.878, 5.175], [9.487, 4.816, 5.271], [2.431, 1.634, 9.828], [0.201, 7.815, 11.874], [5.515, 5.344, 6.533], [2.284, 7.912, 8.258], [5.432, 9.507, 10.184], [2.138, 6.531, 7.435], [2.01, 1.713, 7.404], [8.954, 10.372, 8.886], [1.492, 8.612, 11.284], [1.056, 4.261, 10.804], [8.021, 3.619, 10.541], [3.814, 0.082, 8.284], [1.738, 9.137, 7.361], [0.256, 4.964, 9.6], [3.465, 5.867, 12.921], [6.785, 7.338, 9.494], [1.264, 2.063, 13.863], [4.818, 2.583, 12.942], [0.465, 4.179, 5.696], [3.65, 2.209, 5.419], [6.433, 5.097, 14.896], [6.498, 10.171, 23.266], [1.25, 3.16, 23.284], [4.166, 6.705, 17.652], [1.25, 10.164, 23.271], [3.693, 6.656, 23.332], [6.604, 8.29, 19.189], [5.122, 3.16, 21.792], [8.937, 3.163, 23.33], [6.497, 3.167, 23.26], [-0.123, 10.165, 21.8], [8.939, 6.667, 23.323], [8.341, 6.698, 13.574], [3.424, 5.545, 16.056], [8.669, 10.043, 15.368], [2.506, 3.248, 18.693], [8.204, 4.834, 15.57], [9.162, 2.969, 18.047], [1.25, 6.667, 23.282], [3.693, 3.154, 23.327], [-0.121, 3.166, 21.809], [1.35, 4.874, 19.209], [0.2, 10.144, 19.66], [9.262, 4.914, 21.514], [9.317, 6.654, 18.064], [1.286, 8.412, 21.32], [2.618, 1.622, 16.232], [5.254, 6.749, 19.624], [2.574, 6.608, 18.893], [6.534, 8.414, 21.315], [3.112, 6.95, 14.7], [9.261, 8.416, 21.508], [7.821, 6.572, 19.436], [1.289, 4.917, 21.327], [7.792, 8.415, 22.897], [2.542, 1.407, 22.905], [6.413, 1.534, 19.127], [8.317, 2.739, 15.994], [6.536, 4.922, 21.311], [1.476, 8.468, 19.206], [3.693, 10.157, 23.33], [2.536, 10.189, 18.633], [8.939, 10.165, 23.323], [7.789, 1.415, 22.894], [6.533, 1.415, 21.308], [5.583, 8.164, 17.402], [7.796, 3.154, 19.486], [9.261, 1.418, 21.51], [4.006, 1.408, 21.508], [5.308, 3.213, 19.701], [1.18, 7.059, 14.508], [4.011, 4.911, 21.517], [2.542, 8.406, 22.906], [8.112, 1.113, 18.086], [6.626, 4.854, 19.216], [7.789, 4.914, 22.897], [7.526, 1.043, 15.045], [5.123, 10.16, 21.797], [0.24, 1.644, 17.661], [0.037, 4.889, 17.754], [8.137, 8.58, 17.926], [1.286, 1.419, 21.32], [4.01, 8.408, 21.514], [9.9, 4.623, 14.42], [6.499, 6.666, 23.276], [3.191, 8.083, 16.412], [-0.12, 6.665, 21.805], [5.128, 6.661, 21.802], [2.545, 4.908, 22.91], [1.494, 1.452, 19.144], [0.093, 3.142, 19.708], [5.709, 10.133, 19.596], [4.758, 6.065, 10.65], [5.099, 7.706, 14.25], [7.13, 8.263, 15.561], [0.309, 8.134, 17.687], [5.342, 5.058, 17.692], [8.745, 6.703, 16.129], [8.061, 4.776, 17.631], [4.045, 10.226, 16.643], [0.147, 6.657, 19.737], [0.602, 2.62, 11.092], [5.31, 1.618, 17.46], [-0.225, 6.498, 13.316], [4.718, 9.662, 12.755], [6.24, 6.125, 12.936], [8.844, 1.769, 13.272], [10.272, 3.166, 13.15], [6.629, 8.206, 11.962], [9.732, 10.114, 17.371], [4.848, 3.974, 12.075], [4.012, 3.38, 16.868], [3.854, 2.688, 14.272], [5.996, 10.364, 15.397]]}, "notes_on_the_results": {"known_limit": "Where our DFT code holds a lanthanide's 4f shell in the core, it uses pslibrary's PAW files with an added f projector. That projector was set by agreement with VASP, so a repeat in VASP isn't wholly independent. "}, "run_times": ["melt and quench of 2 cells with the learned potential PET-MAD, 64 runs (165 atoms): 2,199 to 6,314 s each on 4 vCPUs (AMD EPYC, Intel Xeon).", "r²SCAN relaxation in our DFT code, 126 runs (165 atoms): 157 to 1,215 s each on 16 vCPUs (AMD EPYC, Intel Xeon).", "HSE06 single point in our DFT code, 4 runs (165 atoms): 413 to 1,012 s each on 16 vCPUs (AMD EPYC, Intel Xeon)."]}